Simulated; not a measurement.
{"formula": "ThMgAsN", "space_group": "R-3m", "property": "relaxed structure and formation energy", "method": {"name": "r²SCAN", "program": "our DFT code", "known_error": "On compounds other than oxides and halides in our tests, it missed measured formation enthalpies by 0.06 eV per atom and volumes by 1.6% on average. Its competing phases and elements may have used any of our builds. Put on one zero, their energies agreed within 0.13 meV per atom in nine of ten, but about one magnetic run in fifty ended in another state."}, "notes": ["A learned potential took the relaxation's first steps, and DFT finished it. No distortion of lower symmetry was looked for, except any that an order of spins or orbitals brings, so the crystal may be unstable against one.", "The values with spin–orbit coupling rest on a further run, with no atom moved. All the others leave it out. In our tests on ThN and ThTe, the coupling raised the formation energy by 0.01 eV per atom in our DFT code, but by 0.06 and 0.03 in VASP.", "The hull is built from a list of measured and predicted phases of these elements, in the same method. Most of those were relaxed by a learned potential and then loosely by DFT, which in a few left the potential's cell as it was.", "In our tests the cohesive energies of Th to Cm missed by up to 1 eV per atom.", "The formation energy is relative to fcc Th, hcp Mg, black As (not its usual form) and N₂ molecules.", "Thorium has no stable isotope, so this crystal is radioactive.", "The gap in r²SCAN is typically 20 to 30% too narrow, by our tests."], "values": {"formation_energy_eV_per_atom": -1.485, "energy_above_hull_meV_per_atom": 0, "cohesive_energy_eV_per_atom": 5.31, "band_gap_eV": 1.64, "gap_is_direct": false, "least_direct_gap_eV": 1.71, "density_g_per_cm3": 7.06, "volume_Å3_per_atom": 20.31, "magnetic_order": "none", "formation_energy_with_spin_orbit_eV_per_atom": -1.484, "band_gap_with_spin_orbit_eV": 1.54, "least_direct_gap_with_spin_orbit_eV": 1.67, "dimensions_of_bonding": 3, "is_polar": false, "nearest_neighbours_Å": {"Th–N": 2.32, "Mg–As": 2.55}, "neighbours": {"Th": "4 N (1 at 2.32 and 3 at 2.47 Å) and 3 As at 3.24 Å", "Mg": "4 As (3 at 2.55 and 1 at 2.76 Å) [MgAs₄ tetrahedron]", "As": "4 Mg (3 at 2.55 and 1 at 2.76 Å) and 3 Th at 3.24 Å", "N": "4 Th (1 at 2.32 and 3 at 2.47 Å)"}, "shortest_distances_of_other_pairs_Å": {"Mg–Mg": 3.08, "Th–Th": 3.73, "Th–Mg": 3.85}, "lowest_mixture_of_other_formulas": [{"formula": "Th3As2N2", "space_group": "C2/m", "share_of_atoms": 0.583, "formation_energy_eV_per_atom": -1.799, "structure_is_from": "Alexandria"}, {"formula": "Mg3AsN", "space_group": "Pm-3m", "share_of_atoms": 0.417, "formation_energy_eV_per_atom": -0.892, "structure_is_from": "the Materials Project"}], "energy_above_that_mixture_meV_per_atom": -64}, "structure": {"cell": {"a": 4.171, "c": 32.358}, "sites": [["Th", "6c", 0, 0, 0.1227], ["Mg", "6c", 0, 0, 0.3035], ["As", "6c", 0, 0, 0.3889], ["N", "6c", 0, 0, 0.1943]], "relaxed_in": "r²SCAN", "before_relaxation": {"source": "a calculated one from the Alexandria database", "space_group": "R-3m", "cell": {"a": 4.185, "c": 32.451}, "sites": [["Th", "6c", 0, 0, 0.1228], ["Mg", "6c", 0, 0, 0.3036], ["As", "6c", 0, 0, 0.3896], ["N", "6c", 0, 0, 0.1943]]}}, "notes_on_the_results": {"notes": ["Through its 3 As and 4 N, Th shares edges with 9 Th and 3 Mg, and corners with 6 Mg. Through its 4 As, Mg shares edges with 3 Th and 3 Mg, and corners with 6 Th and 6 Mg (Mg–As–Mg 110°).", "Another structure of this formula, one from our own calculations in space group P4/nmm, lies 4 meV per atom below the crystal, which counts as a tie, and has nearly the same volume.", "The relaxed crystal is itself among the listed phases, one from Alexandria.", "No moments survive from a start with parallel spins.", "The band gap is indirect, from the zone-boundary point k = (0, 0, 1.5) to Γ. At their nearest, the two edges' k-points lie 0.29 Å⁻¹ apart. The least direct gap lies at Γ. Here k is in the reciprocal axes of the conventional cell."]}, "run_times": {"relaxation_and_ground_state": ["The learned potential PET-MAD, first guess at the structure, which DFT may not use (8 atoms): 12 s on 4 vCPUs (AMD EPYC).", "Our DFT code, r²SCAN single point, 3 runs (8 atoms): from 8 s (49 k-points) to 14 s (338 k-points) on 4 vCPUs (Intel Xeon), summing to 33 s.", "Our DFT code, r²SCAN relaxation (8 atoms, 64 k-points, 8 steps): 10 s on 4 vCPUs (Intel Xeon).", "Our DFT code, r²SCAN single point with band energies, 4 runs (8 atoms, 64 k-points): from 6 s (bands at 4 k-points) to 15 s (bands at 48 k-points) on 4 vCPUs (Intel Xeon), summing to 38 s.", "Our DFT code, r²SCAN+SOC single point with band energies (8 atoms, 49 k-points, bands at 10 k-points): 19 s on 4 vCPUs (Intel Xeon).", "Together these used 7.5 vCPU-minutes."]}}